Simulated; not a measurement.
{"formula": "Rb2CaCd2S4", "space_group": "C2/m", "property": "Bader charges", "method": {"name": "r²SCAN+rVV10, with Bader's analysis of the density", "program": "our DFT code", "known_error": "In our tests on over 100 crystals, our DFT code's and VASP's mean charges of an element differed by 0.01 e in the median, and by about 0.3 e at most, in perchlorates, where our DFT code's match a calculation with all the electrons."}, "notes": ["Sites are numbered by element in the order of the structure's list, and are given only where an element's atoms differ by 0.05 e or more.", "A Bader charge is not an oxidation state: in a salt it's usually smaller, and in an alloy it also counts how the atoms share the space.", "Our own script averages the atoms' charges, and gives any maximum of the density on a bond between two like atoms of a non-metal or metalloid to those atoms.", "The remaining notes are on the crystal's structure and ground state.", "The gap in r²SCAN+rVV10 is typically 20 to 30% too narrow, by our tests."], "values": {"mean_charges_e": {"Rb": 0.82, "Ca": 1.52, "Cd": 0.81, "S": -1.19}, "charges_of_unlike_sites_e": {"S1": -1.11, "S2": -1.27}, "mean_basin_volumes_Å3": {"Rb": 28.0, "Ca": 13.6, "Cd": 19.1, "S": 33.3}}, "structure": {"cell": {"a": 15.725, "b": 4.163, "c": 7.796, "beta": 108.69}, "sites": [["Rb", "4i", 0.1239, 0, 0.5432], ["Ca", "2a", 0, 0, 0], ["Cd", "4i", 0.3312, 0, 0.0198], ["S", "4i", 0.206, 0, 0.1838], ["S", "4i", 0.4845, 0, 0.2349]], "relaxed_in": "r²SCAN+rVV10", "starting_structure": "a calculated one from the Alexandria database"}, "ground_state": {"method": "r²SCAN+rVV10", "program": "our DFT code", "energy_above_hull_meV_per_atom": 16, "magnetic_order": "none"}, "run_times": {"this_property": ["Our DFT code, r²SCAN+rVV10 single point with Bader charges (9 atoms, 160 k-points): 27 s on 4 vCPUs (Intel Xeon)."]}}